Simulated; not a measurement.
{"formula": "PtSi", "space_group": "Pnma", "property": "relaxed structure and ground state", "method": {"name": "r²SCAN+D4", "program": "dft", "in_general": "The crystal is relaxed with density functional theory in a plane-wave PAW code, using r²SCAN+D4, with spin. That is r²SCAN, a meta-GGA functional, with the D4 correction for dispersion forces. DFT starts from a learned potential's guess (PET-MAD or PET-OMat) where that lies near the starting structure, and from the starting structure too where the guess goes far. A few collinear magnetic orders are tried wherever a moment survives, and the relaxation keeps the starting symmetry unless such an order lowers it. All this is at 0 K, for perfectly ordered crystals, without zero-point energy, spin–orbit coupling or a Hubbard U. D4 adds an attraction between pairs of atoms, whose strength goes by their elements, their numbers of neighbours and their estimated charges, and a term for triples. For many elements the pairs' strength can change abruptly with the number of neighbours, which put steps of up to 40 meV per atom in the energies of their measured crystals as we scaled the cells. Such steps turned up with Be, Na, Mg, K, Ca, Cr, Mn, Fe, Co, Ni, Rb, Sr, Tc, Ru, Pd, In, Sn, Cs, Ba, Eu, Re, Os, Tl and Pb, though seldom with some of them. Smaller ones, of up to about 7 meV per atom, also turned up with some of the other elements, most often Mo and W."}, "values": {"volume_Å3_per_atom": 14.94, "density_g_per_cm3": 12.4, "formation_energy_eV_per_atom": -0.704, "band_gap_eV": 0.0, "magnetic_order": "none"}, "structure": {"cell": {"a": 5.596, "b": 3.598, "c": 5.934}, "sites": [["Pt", "4c", 0.0056, 0.25, 0.1934], ["Si", "4c", 0.3227, 0.25, 0.9177]], "relaxed_in": "r²SCAN+D4", "starting_structure": "a measured one from the Crystallography Open Database", "before_relaxation": {"space_group": "Pnma", "cell": {"a": 5.577, "b": 3.587, "c": 5.916}, "sites": [["Pt", "4c", 0.0044, 0.25, 0.1922], ["Si", "4c", 0.323, 0.25, 0.917]]}}, "measured": ["Measured at an unlisted temperature: a = 5.577 Å, b = 3.587 Å and c = 5.916 Å (Graeber et al., Acta Crystallographica B 29, 1991, 1973; COD 2106969). The relaxed volume is 0.9% larger. In the measured cell, the relaxed fractional coordinates put every atom within 0.01 Å of its measured place."], "notes_on_the_results": {"notes": ["Relaxed PtSi: space group Pnma, 8 atoms in the primitive cell, 14.94 Å³ per atom, 12.40 g/cm³", "Neighbours: Pt has 6 Si at 2.41 to 2.65 Å and 4 Pt (2 at 2.88 and 2 at 2.92 Å). Si has 6 Pt at 2.41 to 2.65 Å and 2 Si at 2.85 Å.", "Formation energy: −0.704 eV per atom, from fcc Pt (space group Fm-3m) and Si (space group Fd-3m).", "Magnetism: no moments. No lower state came from starting with parallel spins.", "Band gap (r²SCAN+D4): none, so it is a metal. Its electrons could fill whole bands, but these overlap the next by at least 1.69 eV. The density of states at the Fermi level, averaged over about 0.1 eV, is 0.22 per eV per atom."]}, "run_times": {"this_calculation": ["r²SCAN+D4 single point, 5 runs (8 atoms): from 6 s (72 k-points, spin-polarised) to 14 s (756 k-points) on 4 vCPUs (Intel Xeon), summing to 50 s.", "r²SCAN+D4 relaxation, 2 runs (8 atoms): 13 s (756 k-points, 5 steps) and 15 s (320 k-points, 6 steps) on 16 vCPUs (Intel Xeon).", "r²SCAN+D4 single point with band energies (8 atoms, 400 k-points, bands at 307 k-points): 8 s on 16 vCPUs (Intel Xeon).", "Together these used 13 vCPU-minutes."]}}